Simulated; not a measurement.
{"formula": "LuV6Sn6", "space_group": "P6/mmm", "property": "electron–phonon coupling and superconductivity", "method": {"name": "An attempt at harmonic phonons and their coupling to the electrons by linear response in r²SCAN, without spin–orbit coupling", "program": "dft", "known_error": "In our tests, several metals that have been made had an imaginary phonon in PBEsol, and of the 48 that didn't, three had one in r²SCAN."}, "values": {"electron_phonon_coupling_lambda": null, "superconducting_temperature_K": null}, "structure": {"cell": {"a": 5.455, "c": 9.202}, "sites": [["Lu", "1a", 0, 0, 0], ["V", "6i", 0.5, 0, 0.248], ["Sn", "2c", "1/3", "2/3", 0], ["Sn", "2d", "1/3", "2/3", 0.5], ["Sn", "2e", 0, 0, 0.3267]], "relaxed_in": "r²SCAN", "starting_structure": "a calculated one from the Open Quantum Materials Database"}, "ground_state": {"method": "r²SCAN", "program": "dft", "energy_above_hull_meV_per_atom": 0, "magnetic_order": "none"}, "notes_on_the_results": {"notes": ["No value is given. In r²SCAN it has an imaginary harmonic phonon, of 2.2i meV at q = (0.33, 0.33, 0.5) in the reciprocal axes of the cell that is given. The crystal may distort, or be held by its atoms' own motion, or the functional may be wrong. A mode this small can also come from too few k-points. In that phonon, Sn has 63% of the atoms' mean square displacement and Lu 37%. That displacement is 99% along c. Of the mean square motion between Sn and its nearest neighbours (V and Lu), 6% is along the bonds and the rest across them."]}, "run_times": {"this_property": ["r²SCAN single point, 2 runs (13 atoms): 9 s (75 k-points) and 39 s (486 k-points) on 4 vCPUs (Intel Xeon).", "r²SCAN relaxation (13 atoms, 196 k-points, 2 steps): 7 s on 16 vCPUs (AMD EPYC).", "r²SCAN DFPT electron–phonon coupling with its ground state, Boltzmann resistivity and Eliashberg equations, completed despite an imaginary phonon (13 atoms, 144 k-points, 18-point q-mesh, 3,888-point fine k- and q-mesh): 28 min on 60 vCPUs (Intel Xeon).", "Together these used 28 vCPU-hours."]}}